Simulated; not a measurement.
{"formula": "MgVSi2O6", "space_group": "C2/c", "property": "band gap and magnetic moments under pressure", "method": {"name": "r²SCAN+U (U = 1 eV on V), from cells of slightly less and more volume with the shape and atoms relaxed, at 0 K", "program": "dft", "known_error": "In our tests of r²SCAN on nine mostly stiff crystals without moments, the gap's dE/d ln V was on average 1.0 eV from the measured one and its dE/dP 7 meV per GPa, though a soft crystal's error per GPa can be many times that, and those tests say nothing of a magnet's slopes."}, "notes": ["The remaining notes are on the crystal's structure and ground state.", "In our tests on oxides, the gap in r²SCAN with a U missed measured ones by 0.5 eV on average, and was about as often too wide as too narrow.", "r²SCAN+U can choose the wrong magnetic order, or give one to a crystal that really has none."], "caution": "The crystal's structure or ground state is in some doubt; see the notes after the results.", "values": {"gap_slope_with_pressure_meV_per_GPa": 29.3, "gap_slope_with_log_volume_eV": -3.85, "least_direct_gap_slope_with_log_volume_eV": -3.97, "log_moment_slope_with_log_volume": 0.03, "hydrostatic_bulk_modulus_GPa": 131}, "structure": {"cell": {"a": 10.078, "b": 8.81, "c": 5.287, "beta": 111.5}, "sites": [["Mg", "4e", 0, 0.0984, 0.25], ["V", "4e", 0, 0.7298, 0.25], ["Si", "8f", 0.2106, 0.4099, 0.2077], ["O", "8f", 0.1172, 0.0885, 0.6669], ["O", "8f", 0.1284, 0.2522, 0.1716], ["O", "8f", 0.1533, 0.471, 0.8867]], "relaxed_in": "r²SCAN+U (U = 1 eV on V)", "starting_structure": "a calculated one from the Alexandria database"}, "ground_state": {"method": "r²SCAN+U", "program": "dft", "energy_above_hull_meV_per_atom": 29, "band_gap_eV": 2.68, "magnetic_order": "antiferromagnetic"}, "notes_on_the_results": {"notes": ["With 2% less and more volume (steps of 0.02 in ln V), and the shape and atoms relaxed, in the same magnetic order, the pressure changes by +2.75 and −2.50 GPa, which is a bulk modulus of 131 GPa. Each 1% of volume changes a by 0.35%, b by 0.34% and c by 0.35%, and the angles too.", "The r²SCAN+U gap changes by +76 meV when squeezed and by −78 meV when stretched, so dE/d ln V is −3.85 eV and dE/dP is 29.3 meV per GPa.", "The least direct gap changes by +81 meV when squeezed and by −78 meV when stretched, so its dE/d ln V is −3.97 eV and its dE/dP is 30.3 meV per GPa.", "The integral of the spin density's size, which is 0.31 μB per atom, changes by −0.06% when squeezed and by +0.06% when stretched, so d ln m/d ln V is 0.03.", "The remaining notes are on the crystal's structure and ground state.", "Another structure of this formula, one from the Materials Project in space group Pbca, lies 13 meV per atom below the crystal."]}, "run_times": {"this_property": ["r²SCAN+U relaxation in a fixed cell, 9 runs (40 atoms, 100 k-points, spin-polarised): from 50 s (2 steps) to 2.1 min (5 steps) on 16 vCPUs, summing to 13 min.", "r²SCAN+U single point with band energies, 3 runs (40 atoms, 100 k-points, bands at 53 k-points, spin-polarised): 43 to 78 s each on 16 vCPUs, summing to 3.0 min.", "Together these used 4.2 vCPU-hours."]}}